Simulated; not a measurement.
{"material": "ScB₂ on diamond(111)", "family": "contacts to diamond", "design": {"semiconductor": "diamond", "face": "(111)", "contact": "ScB2", "termination": null}, "name": "ScB₂ on diamond(111)", "semiconductor": "diamond", "semiconductor_face": "(111)", "contact": "ScB2", "contact_structure": "relaxed from COD 1510831", "contact_space_group": "P6/mmm", "spin": "none, so any magnetic order is left out", "terminating_element": null, "segregated_element": null, "method": "Periodic cells of alternating semiconductor and contact, each with two interfaces and its own orientation of the contact, which takes the strain. The learned potential PET-MAD chose each cell's endings and arrangement. Our DFT code then relaxed all but the semiconductor's middle in r²SCAN (PAW, 480 eV). A barrier joins r²SCAN's Fermi level to the bulk's HSE06 band edges through the electrostatic potential in that middle, with spin–orbit coupling in the valence edge. It and the interface energy are means of the cell's two interfaces. The interface energy is against the bulk semiconductor and the strained contact, whose strain energy is the learned potential's, at the chemical potentials given, which are in the middle of any range that is left free, and against the pure element for any added atoms. That with no reservoir has each cell at the potentials that favour it least, of those that the two crystals allow. A relaxation has settled once its forces are under 0.12 eV/Å and the next step promises under 0.03 eV, or once they are under 0.35 eV/Å and two steps have gained under 0.03 eV.", "check_against_measurements": {"summary": "This method failed its comparison with measurements on such contacts. Against published hole barriers of 38 contacts on bare or terminated diamond, it was 0.62 eV off (root mean square), and 0.31 eV too high on average. The difference between two contacts or terminations was 0.66 eV off, which ties with the 0.67 eV of predicting none. Compounds and interface energies are unchecked. That comparison came before terminated faces were made to keep their order, and a rerun of most of those cases was no better. The calculated gap is 5.30 eV, against a measured 5.47 (as quoted by Baumann and Nemanich, Journal of Applied Physics 83, 2072, 1998). So these values are this method's, and aren't known to be a real contact's.", "properties": {}}, "notes": ["every interface is clean and at 0 K; the search lets the outer 3 to 4 Å of each crystal mix, which for a reactive metal can take up most or all of the contact, as that may be only 11 Å thick", "the search is short and can miss the lowest arrangement, and the barriers have no image lowering or band bending", "the k-mesh is shifted to leave out the zone's centre, so states at a band's very edge aren't sampled; a negative barrier means that the Fermi level lies in the band, and its size is rough", "VASP supplied the band edges' small steps from the k-mesh to the true extrema, and the spin–orbit shift"], "electron_barrier_eV": 4.39, "hole_barrier_eV": 0.91, "hse06_band_gap_eV": 5.3, "interface_energy_J_per_m2": 2.98, "interface_energy_with_no_reservoir_J_per_m2": 3.75, "values_are": "means over the cells", "cells_without_a_result": 0, "barrier_standard_error_eV": 0.1, "barrier_standard_error_is": "from the 0.14 eV by which such a contact's cells usually scatter", "chemical_potentials_against_the_elements_eV": {"C": 0.0, "Sc": -1.37, "B": -0.69}, "cells": [{"contact_face": "(0001)", "contact_strains_percent": [6.0, 6.0], "area_angstrom2": 38.4, "formula": "C140B32Sc20", "electron_barrier_eV": 4.39, "hole_barrier_eV": 0.91, "interface_energy_J_per_m2": 2.81, "k_mesh": [6, 6, 1], "largest_force_eV_per_angstrom": 0.23, "relaxation_settled": true, "thickest_mixed_layer_angstrom": 0.0, "contact_atoms": 52, "contact_atoms_over_3.6_angstrom_from_the_semiconductors": 44, "structure_from_the_learned_potential": {"lattice_angstrom": [[-1.259, 6.541, 0.0], [-5.035, -4.361, 0.0], [-1.262, 2.188, 36.758]], "species": ["B", "B", "B", "B", "B", "B", "B", "B", "Sc", "Sc", "Sc", "Sc", "C", "C", "C", "C", "C", "C", "C", "C", "C", "C", "C", "C", "C", "C", "C", "C", "C", "C", "C", "C", "C", "C", "C", "C", "C", "C", "C", "C", "C", "C", "C", "C", "C", "C", "C", "C", "C", "C", "C", "C", "C", "C", "C", "C", "C", "C", "C", "C", "C", "C", "C", "C", "C", "C", "C", "C", "C", "C", "C", "C", "C", "C", "C", "C", "C", "C", "C", "C", "C", "C", "C", "C", "C", "C", "C", "C", "C", "C", "C", "C", "C", "C", "C", "C", "C", "C", "C", "C", "C", "C", "C", "C", "C", "C", "C", "C", "C", "C", "C", "C", "C", "C", "C", "C", "C", "C", "C", "C", "C", "C", "C", "C", "C", "C", "C", "C", "C", "C", "C", "C", "C", "C", "C", "C", "C", "C", "C", "C", "C", "C", "C", "C", "C", "C", "C", "C", "C", "C", "C", "C", "Sc", "Sc", "Sc", "Sc", "B", "B", "B", "B", "B", "B", "B", "B", "Sc", "Sc", "Sc", "Sc", "B", "B", "B", "B", "B", "B", "B", "B", "Sc", "Sc", "Sc", "Sc", "B", "B", "B", "B", "B", "B", "B", "B", "Sc", "Sc", "Sc", "Sc"], "cartesian_positions_angstrom": [[-5.03, -0.007, -14.219], [-4.431, 1.83, -14.189], [-1.882, 3.954, -14.187], [-3.739, -1.443, -14.189], [-2.489, 2.19, -14.163], [-1.908, -1.082, -14.161], [-4.399, -3.305, -14.162], [-1.253, 0.72, -14.135], [-3.256, 0.509, -12.447], [-1.323, 5.639, -12.448], [-5.474, -1.798, -12.448], [-3.772, 3.634, -12.396], [-5.036, -0.002, -10.582], [-3.777, 2.166, -10.552], [-2.511, 4.367, -10.555], [-3.792, -2.178, -10.561], [-2.493, -0.013, -10.486], [-1.284, 2.166, -10.491], [-5.038, -4.33, -10.49], [-3.773, 0.72, -10.062], [-1.26, 5.09, -10.073], [-5.037, -1.457, -10.066], [-5.039, 2.91, -10.055], [-2.518, 2.904, -10.051], [-2.522, -1.455, -10.056], [-1.259, 0.728, -10.01], [-3.774, 0.725, -8.469], [-1.263, 5.088, -8.483], [-5.029, -1.447, -8.476], [-5.028, 2.916, -8.475], [-2.511, -1.468, -8.473], [-2.533, 2.913, -8.471], [-1.258, 0.727, -8.448], [-5.036, 1.454, -7.972], [-1.262, 3.631, -7.976], [-3.769, -0.729, -7.971], [-5.035, -2.902, -7.964], [-2.516, 1.459, -7.964], [-1.26, -0.726, -7.96], [-3.777, 3.631, -7.956], [-2.518, 1.452, -6.412], [-5.027, -2.902, -6.415], [-5.034, 1.455, -6.417], [-1.255, 3.635, -6.419], [-3.774, -0.73, -6.419], [-3.772, 3.626, -6.417], [-1.251, -0.732, -6.413], [-1.254, 2.181, -5.904], [-3.778, 2.178, -5.898], [-3.765, -2.183, -5.902], [-5.03, 0.001, -5.907], [-6.29, 2.184, -5.905], [-2.516, -0.007, -5.909], [-2.518, 4.356, -5.902], [-5.034, -0.005, -4.368], [-1.26, 2.184, -4.366], [-3.781, -2.178, -4.365], [-3.779, 2.183, -4.362], [0.001, 0.006, -4.367], [-2.518, 4.359, -4.365], [-2.521, 0.002, -4.372], [-5.037, -1.452, -3.855], [-1.256, 5.089, -3.865], [-3.782, 0.728, -3.857], [-5.037, 2.91, -3.854], [-1.26, 0.729, -3.857], [-2.52, 2.907, -3.854], [-2.519, -1.454, -3.856], [-5.036, -1.454, -2.313], [-1.259, 5.088, -2.313], [-3.777, 0.727, -2.313], [-5.036, 2.907, -2.313], [-1.259, 0.727, -2.313], [-2.518, 2.907, -2.313], [-2.518, -1.454, -2.313], [-3.777, -0.727, -1.799], [-5.036, 1.454, -1.799], [-2.518, 1.454, -1.799], [-3.777, 3.634, -1.799], [-5.036, -2.907, -1.799], [-1.259, 3.634, -1.799], [-1.259, -0.727, -1.799], [-3.777, -0.727, -0.257], [-5.036, 1.454, -0.257], [-2.518, 1.454, -0.257], [-3.777, 3.634, -0.257], [-5.036, -2.907, -0.257], [-1.259, 3.634, -0.257], [-1.259, -0.727, -0.257], [-2.518, 0.0, 0.257], [-3.777, 2.18, 0.257], [-1.259, 2.18, 0.257], [-2.518, 4.361, 0.257], [-3.777, -2.18, 0.257], [-5.036, 0.0, 0.257], [-1.259, 6.541, 0.257], [-2.518, 0.0, 1.799], [-3.777, 2.18, 1.799], [-1.259, 2.18, 1.799], [-2.518, 4.361, 1.799], [-3.777, -2.18, 1.799], [-5.036, 0.0, 1.799], [-1.259, 6.541, 1.799], [-1.259, 0.727, 2.313], [-2.518, 2.907, 2.313], [-5.036, -1.454, 2.313], [-1.259, 5.088, 2.313], [-2.518, -1.454, 2.313], [-3.777, 0.727, 2.313], [-5.036, 2.907, 2.313], [-1.261, 0.732, 3.857], [-2.524, 2.914, 3.857], [-5.039, -1.452, 3.86], [-1.262, 5.09, 3.857], [-2.524, -1.45, 3.858], [-3.779, 0.722, 3.855], [-5.041, 2.904, 3.858], [-2.523, 1.459, 4.372], [-1.264, -0.724, 4.37], [-3.781, -0.727, 4.372], [-3.786, 3.637, 4.372], [-5.037, -2.905, 4.376], [-5.035, 1.451, 4.372], [-1.263, 3.637, 4.367], [-1.27, -0.725, 5.916], [-3.776, -0.726, 5.904], [-5.033, -2.905, 5.917], [-2.52, 1.45, 5.921], [-5.036, 1.447, 5.913], [-3.782, 3.639, 5.918], [-1.259, 3.628, 5.911], [-1.26, 6.54, 6.405], [-5.029, -0.012, 6.412], [-2.535, -0.003, 6.425], [-3.776, -2.164, 6.419], [-1.261, 2.179, 6.43], [-3.776, 2.184, 6.425], [-2.516, 4.355, 6.419], [-5.04, -4.368, 7.964], [-5.04, -0.003, 7.997], [-3.779, -2.186, 8.003], [-2.521, 0.005, 8.004], [-3.78, 2.188, 8.018], [-1.27, 2.174, 8.025], [-2.517, 4.362, 8.015], [-1.238, 5.098, 8.439], [-5.071, 2.912, 8.436], [-1.256, 0.691, 8.44], [-5.049, -1.466, 8.503], [-3.786, 0.74, 8.502], [-2.508, -1.454, 8.502], [-2.522, 2.911, 8.529], [-3.777, -0.726, 10.351], [-2.071, 4.702, 10.4], [-4.294, 2.401, 10.399], [-1.189, 1.623, 10.401], [-6.294, 2.18, 12.089], [-5.058, 0.711, 12.113], [-1.89, -0.338, 12.114], [-4.38, -2.558, 12.114], [-3.116, 1.072, 12.137], [-2.55, -2.197, 12.138], [-5.664, -1.054, 12.137], [-2.517, 2.905, 12.167], [-3.777, -0.726, 13.873], [-1.254, 1.453, 13.873], [-4.41, 2.54, 13.872], [-1.891, 4.73, 13.873], [-1.888, -0.363, 15.606], [-4.404, -2.544, 15.606], [-2.516, 2.907, 15.609], [-5.034, 0.726, 15.606], [-3.145, 1.092, 15.607], [-5.665, -1.088, 15.606], [-3.776, 4.361, 15.606], [-6.293, 2.182, 15.607], [-3.776, -0.726, 17.355], [-1.258, 1.455, 17.355], [-4.406, 2.545, 17.355], [-1.888, 4.726, 17.355], [-1.885, -0.364, 19.101], [-4.405, -2.544, 19.101], [-2.516, 2.908, 19.1], [-5.033, 0.729, 19.102], [-3.146, 1.092, 19.101], [-5.662, -1.089, 19.101], [-3.775, 4.364, 19.101], [-6.292, 2.182, 19.099], [-3.776, -0.725, 20.836], [-1.264, 1.456, 20.836], [-4.402, 2.55, 20.837], [-1.885, 4.72, 20.837]]}, "structure_relaxed_in_r2scan": {"lattice_angstrom": [[-1.259, 6.541, 0.0], [-5.035, -4.361, 0.0], [-1.212, 2.168, 36.664]], "species": ["B", "B", "B", "B", "B", "B", "B", "B", "Sc", "Sc", "Sc", "Sc", "C", "C", "C", "C", "C", "C", "C", "C", "C", "C", "C", "C", "C", "C", "C", "C", "C", "C", "C", "C", "C", "C", "C", "C", "C", "C", "C", "C", "C", "C", "C", "C", "C", "C", "C", "C", "C", "C", "C", "C", "C", "C", "C", "C", "C", "C", "C", "C", "C", "C", "C", "C", "C", "C", "C", "C", "C", "C", "C", "C", "C", "C", "C", "C", "C", "C", "C", "C", "C", "C", "C", "C", "C", "C", "C", "C", "C", "C", "C", "C", "C", "C", "C", "C", "C", "C", "C", "C", "C", "C", "C", "C", "C", "C", "C", "C", "C", "C", "C", "C", "C", "C", "C", "C", "C", "C", "C", "C", "C", "C", "C", "C", "C", "C", "C", "C", "C", "C", "C", "C", "C", "C", "C", "C", "C", "C", "C", "C", "C", "C", "C", "C", "C", "C", "C", "C", "C", "C", "C", "C", "Sc", "Sc", "Sc", "Sc", "B", "B", "B", "B", "B", "B", "B", "B", "Sc", "Sc", "Sc", "Sc", "B", "B", "B", "B", "B", "B", "B", "B", "Sc", "Sc", "Sc", "Sc", "B", "B", "B", "B", "B", "B", "B", "B", "Sc", "Sc", "Sc", "Sc"], "cartesian_positions_angstrom": [[-5.063, -0.001, -14.215], [-4.458, 1.848, -14.183], [-1.916, 3.968, -14.179], [-3.771, -1.422, -14.181], [-2.52, 2.195, -14.162], [-1.946, -1.077, -14.168], [-4.435, -3.302, -14.155], [-1.281, 0.741, -14.154], [-3.32, 0.546, -12.399], [-1.393, 5.63, -12.407], [-5.472, -1.79, -12.408], [-3.792, 3.639, -12.32], [-5.041, 0.004, -10.581], [-3.784, 2.169, -10.542], [-2.507, 4.368, -10.543], [-3.797, -2.167, -10.542], [-2.475, -0.027, -10.495], [-1.31, 2.161, -10.488], [-5.033, -4.308, -10.484], [-3.775, 0.72, -10.068], [-1.258, 5.102, -10.063], [-5.054, -1.451, -10.062], [-5.04, 2.914, -10.044], [-2.526, 2.906, -10.046], [-2.517, -1.454, -10.049], [-1.262, 0.73, -10.016], [-3.776, 0.725, -8.484], [-1.261, 5.092, -8.479], [-5.042, -1.451, -8.481], [-5.027, 2.915, -8.469], [-2.521, -1.462, -8.471], [-2.528, 2.911, -8.47], [-1.256, 0.726, -8.457], [-5.037, 1.456, -7.981], [-1.264, 3.637, -7.978], [-3.779, -0.728, -7.978], [-5.033, -2.904, -7.967], [-2.519, 1.452, -7.971], [-1.263, -0.728, -7.967], [-3.777, 3.637, -7.959], [-2.528, 1.456, -6.423], [-5.035, -2.904, -6.42], [-5.033, 1.454, -6.427], [-1.26, 3.634, -6.424], [-3.782, -0.728, -6.424], [-3.775, 3.637, -6.416], [-1.259, -0.726, -6.42], [-1.264, 2.179, -5.916], [-3.78, 2.184, -5.904], [-3.777, -2.181, -5.909], [-5.038, 0.002, -5.913], [-6.292, 2.18, -5.912], [-2.522, 0.002, -5.915], [-2.515, 4.363, -5.909], [-5.035, -0.0, -4.368], [-1.259, 2.179, -4.371], [-3.779, -2.179, -4.367], [-3.775, 2.181, -4.362], [-0.0, 0.001, -4.367], [-2.516, 4.363, -4.367], [-2.519, -0.002, -4.37], [-5.038, -1.454, -3.854], [-1.258, 5.088, -3.854], [-3.776, 0.726, -3.854], [-5.035, 2.908, -3.855], [-1.261, 0.726, -3.856], [-2.514, 2.909, -3.854], [-2.519, -1.454, -3.855], [-5.036, -1.454, -2.313], [-1.259, 5.088, -2.313], [-3.777, 0.727, -2.313], [-5.036, 2.907, -2.313], [-1.259, 0.727, -2.313], [-2.518, 2.907, -2.313], [-2.518, -1.454, -2.313], [-3.777, -0.727, -1.799], [-5.036, 1.454, -1.799], [-2.518, 1.454, -1.799], [-3.777, 3.634, -1.799], [-5.036, -2.907, -1.799], [-1.259, 3.634, -1.799], [-1.259, -0.727, -1.799], [-3.777, -0.727, -0.257], [-5.036, 1.454, -0.257], [-2.518, 1.454, -0.257], [-3.777, 3.634, -0.257], [-5.036, -2.907, -0.257], [-1.259, 3.634, -0.257], [-1.259, -0.727, -0.257], [-2.518, 0.0, 0.257], [-3.777, 2.18, 0.257], [-1.259, 2.18, 0.257], [-2.518, 4.361, 0.257], [-3.777, -2.18, 0.257], [-5.036, 0.0, 0.257], [-1.259, 6.541, 0.257], [-2.518, 0.0, 1.799], [-3.777, 2.18, 1.799], [-1.259, 2.18, 1.799], [-2.518, 4.361, 1.799], [-3.777, -2.18, 1.799], [-5.036, 0.0, 1.799], [-1.259, 6.541, 1.799], [-1.259, 0.727, 2.313], [-2.518, 2.907, 2.313], [-5.036, -1.454, 2.313], [-1.259, 5.088, 2.313], [-2.518, -1.454, 2.313], [-3.777, 0.727, 2.313], [-5.036, 2.907, 2.313], [-1.256, 0.726, 3.858], [-2.518, 2.909, 3.858], [-5.037, -1.453, 3.853], [-1.258, 5.088, 3.857], [-2.517, -1.456, 3.853], [-3.775, 0.729, 3.854], [-5.036, 2.906, 3.858], [-2.516, 1.455, 4.367], [-1.26, -0.73, 4.367], [-3.777, -0.727, 4.357], [-3.777, 3.634, 4.37], [-5.035, -2.903, 4.369], [-5.032, 1.453, 4.368], [-1.259, 3.633, 4.37], [-1.258, -0.728, 5.914], [-3.774, -0.727, 5.899], [-5.034, -2.905, 5.917], [-2.518, 1.45, 5.921], [-5.031, 1.452, 5.916], [-3.776, 3.636, 5.925], [-1.255, 3.633, 5.924], [-1.257, 6.541, 6.4], [-5.023, -0.007, 6.415], [-2.526, -0.008, 6.415], [-3.776, -2.168, 6.416], [-1.262, 2.177, 6.424], [-3.776, 2.183, 6.428], [-2.513, 4.36, 6.426], [-5.033, -4.363, 7.959], [-5.028, 0.003, 7.991], [-3.78, -2.18, 7.994], [-2.513, -0.008, 7.99], [-3.777, 2.187, 8.012], [-1.26, 2.166, 8.007], [-2.501, 4.36, 8.007], [-1.209, 5.106, 8.433], [-5.077, 2.934, 8.439], [-1.261, 0.674, 8.429], [-5.048, -1.459, 8.487], [-3.77, 0.738, 8.487], [-2.5, -1.468, 8.487], [-2.511, 2.904, 8.525], [-3.765, -0.732, 10.265], [-2.082, 4.697, 10.354], [-4.236, 2.361, 10.344], [-1.129, 1.637, 10.353], [-6.276, 2.167, 12.099], [-5.037, 0.712, 12.107], [-1.863, -0.332, 12.1], [-4.353, -2.557, 12.113], [-3.099, 1.059, 12.128], [-2.527, -2.212, 12.126], [-5.641, -1.061, 12.125], [-2.494, 2.908, 12.16], [-3.756, -0.736, 13.834], [-1.232, 1.45, 13.84], [-4.386, 2.534, 13.842], [-1.868, 4.72, 13.84], [-1.868, -0.361, 15.58], [-4.381, -2.539, 15.574], [-2.488, 2.914, 15.582], [-5.011, 0.732, 15.582], [-3.129, 1.069, 15.577], [-5.651, -1.106, 15.58], [-3.758, 4.347, 15.58], [-6.274, 2.163, 15.578], [-3.756, -0.733, 17.305], [-1.238, 1.448, 17.305], [-4.385, 2.538, 17.305], [-1.867, 4.718, 17.305], [-1.86, -0.36, 19.029], [-4.383, -2.534, 19.032], [-2.496, 2.913, 19.032], [-5.012, 0.728, 19.029], [-3.13, 1.074, 19.036], [-5.644, -1.105, 19.029], [-3.76, 4.344, 19.027], [-6.283, 2.161, 19.028], [-3.755, -0.73, 20.775], [-1.244, 1.445, 20.769], [-4.384, 2.541, 20.767], [-1.867, 4.716, 20.77]]}}, {"contact_face": "(10-11)", "contact_strains_percent": [6.8, -2.1], "area_angstrom2": 43.9, "formula": "C149B33Sc18", "electron_barrier_eV": 4.39, "hole_barrier_eV": 0.9, "interface_energy_J_per_m2": 3.16, "rough_electron_barriers_at_the_semiconductors_upper_and_lower_faces_from_the_field_in_its_middle_eV": [4.5, 4.29], "k_mesh": [4, 4, 1], "largest_force_eV_per_angstrom": 0.166, "relaxation_settled": true, "thickest_mixed_layer_angstrom": 1.2, "contact_atoms": 51, "contact_atoms_over_3.6_angstrom_from_the_semiconductors": 22, "structure_from_the_learned_potential": {"lattice_angstrom": [[-1.259, 6.541, 0.0], [-6.294, -2.18, 0.0], [1.616, 2.67, 31.754]], "species": ["B", "B", "B", "Sc", "Sc", "Sc", "B", "B", "B", "B", "B", "B", "Sc", "Sc", "Sc", "B", "C", "B", "B", "C", "C", "C", "C", "C", "C", "C", "C", "C", "C", "C", "C", "C", "C", "C", "C", "C", "C", "C", "C", "C", "C", "C", "C", "C", "C", "C", "C", "C", "C", "C", "C", "C", "C", "C", "C", "C", "C", "C", "C", "C", "C", "C", "C", "C", "C", "C", "C", "C", "C", "C", "C", "C", "C", "C", "C", "C", "C", "C", "C", "C", "C", "C", "C", "C", "C", "C", "C", "C", "C", "C", "C", "C", "C", "C", "C", "C", "C", "C", "C", "C", "C", "C", "C", "C", "C", "C", "C", "C", "C", "C", "C", "C", "C", "C", "C", "C", "C", "C", "C", "C", "C", "C", "C", "C", "C", "C", "C", "C", "C", "C", "C", "C", "C", "C", "C", "C", "C", "C", "C", "C", "C", "C", "C", "C", "C", "C", "C", "C", "C", "C", "C", "C", "C", "C", "C", "C", "C", "C", "C", "C", "C", "C", "C", "C", "B", "C", "C", "Sc", "Sc", "Sc", "B", "B", "C", "B", "B", "B", "Sc", "Sc", "Sc", "B", "B", "B", "B", "B", "B", "Sc", "Sc", "Sc", "B", "B", "B", "B", "B", "B", "Sc", "Sc", "Sc", "B", "B", "B"], "cartesian_positions_angstrom": [[-0.914, 2.948, -15.124], [-5.545, 3.64, -15.128], [-2.562, 0.003, -15.105], [-5.046, -0.471, -14.774], [-3.412, 2.39, -14.755], [-1.748, 5.351, -14.582], [-4.247, 4.735, -14.418], [-5.904, 1.9, -14.411], [-1.178, 1.304, -14.395], [-3.467, 4.043, -13.046], [-4.984, 1.352, -13.028], [-6.454, -1.166, -12.993], [-2.861, 0.102, -12.653], [-1.126, 3.099, -12.449], [-5.821, 3.724, -12.436], [-3.786, 2.404, -12.348], [-5.277, -0.087, -12.328], [-2.505, 4.895, -12.058], [-1.761, 6.324, -12.01], [-5.068, -0.033, -10.671], [-3.757, 2.217, -10.662], [-6.304, 2.18, -10.53], [-2.467, 4.379, -10.517], [-1.256, 6.489, -10.505], [-5.007, 4.381, -10.484], [-1.263, 2.148, -10.471], [-2.491, -0.006, -10.45], [-3.773, 0.733, -10.147], [-6.303, 0.719, -10.085], [-5.033, 2.909, -10.09], [-5.031, -1.461, -10.075], [-2.509, 2.899, -10.056], [-3.766, 5.093, -10.013], [-1.256, 0.728, -9.998], [-1.236, 5.074, -9.955], [-3.796, 0.736, -8.514], [-5.041, -1.447, -8.491], [-2.525, 2.91, -8.478], [-5.03, 2.908, -8.492], [-6.288, 0.723, -8.481], [-3.765, 5.084, -8.452], [-1.246, 0.716, -8.448], [-1.242, 5.08, -8.442], [-5.042, 1.46, -7.983], [-2.523, 1.449, -7.977], [-3.783, -0.72, -7.985], [-6.286, -0.724, -7.965], [-1.255, 3.627, -7.965], [-6.281, 3.639, -7.971], [-3.78, 3.63, -7.961], [-2.506, 5.804, -7.933], [-5.036, 1.452, -6.426], [-2.523, 1.454, -6.426], [-6.297, -0.725, -6.424], [-3.772, -0.719, -6.428], [-3.774, 3.625, -6.419], [-1.263, 3.623, -6.424], [-6.293, 3.637, -6.43], [-2.513, 5.814, -6.405], [-6.299, 2.18, -5.912], [-5.036, -0.004, -5.91], [-1.261, 2.176, -5.902], [-6.289, -2.178, -5.901], [-3.776, 2.175, -5.905], [-2.519, 4.357, -5.906], [-5.033, 4.36, -5.918], [-2.514, 0.004, -5.908], [-1.264, 2.182, -4.361], [-6.296, 2.185, -4.365], [-3.781, 2.182, -4.364], [-7.555, 4.359, -4.361], [-5.03, 0.001, -4.365], [-5.04, 4.364, -4.372], [-2.52, 4.355, -4.367], [-2.524, 0.002, -4.367], [-5.039, -1.452, -3.848], [-6.293, 0.728, -3.856], [-3.778, 5.088, -3.855], [-3.777, 0.73, -3.847], [-5.038, 2.91, -3.849], [-1.265, 5.085, -3.851], [-1.262, 0.728, -3.853], [-2.521, 2.905, -3.848], [-5.036, -1.454, -2.313], [-6.294, 0.727, -2.313], [-3.777, 5.088, -2.313], [-3.777, 0.727, -2.313], [-5.036, 2.907, -2.313], [-1.259, 5.088, -2.313], [-1.259, 0.727, -2.313], [-2.518, 2.907, -2.313], [-3.777, -0.727, -1.799], [-5.036, 1.454, -1.799], [-2.518, 5.814, -1.799], [-2.518, 1.454, -1.799], [-3.777, 3.634, -1.799], [-6.294, 3.634, -1.799], [-6.294, -0.727, -1.799], [-1.259, 3.634, -1.799], [-3.777, -0.727, -0.257], [-5.036, 1.454, -0.257], [-2.518, 5.814, -0.257], [-2.518, 1.454, -0.257], [-3.777, 3.634, -0.257], [-6.294, 3.634, -0.257], [-6.294, -0.727, -0.257], [-1.259, 3.634, -0.257], [-2.518, 0.0, 0.257], [-3.777, 2.18, 0.257], [-6.294, -2.18, 0.257], [-1.259, 2.18, 0.257], [-2.518, 4.361, 0.257], [-5.036, 4.361, 0.257], [-5.036, 0.0, 0.257], [-6.294, 2.18, 0.257], [-2.518, 0.0, 1.799], [-3.777, 2.18, 1.799], [-6.294, -2.18, 1.799], [-1.259, 2.18, 1.799], [-2.518, 4.361, 1.799], [-5.036, 4.361, 1.799], [-5.036, 0.0, 1.799], [-6.294, 2.18, 1.799], [-1.259, 0.727, 2.313], [-2.518, 2.907, 2.313], [-5.036, -1.454, 2.313], [-6.294, 0.727, 2.313], [-1.259, 5.088, 2.313], [-3.777, 5.088, 2.313], [-3.777, 0.727, 2.313], [-5.036, 2.907, 2.313], [-1.267, 0.736, 3.854], [-2.522, 2.904, 3.849], [-5.044, -1.447, 3.85], [-6.288, 0.723, 3.87], [-1.264, 5.09, 3.833], [-3.786, 5.085, 3.85], [-3.774, 0.727, 3.859], [-5.033, 2.9, 3.864], [-1.265, 3.636, 4.348], [-2.53, 5.819, 4.337], [-6.305, 3.64, 4.347], [-3.785, -0.723, 4.366], [-2.523, 1.458, 4.371], [-5.018, 1.447, 4.385], [-3.769, 3.629, 4.371], [-6.297, -0.737, 4.379], [-2.54, 5.819, 5.864], [-1.258, 3.636, 5.907], [-6.297, 3.631, 5.903], [-3.785, 3.64, 5.944], [-3.785, -0.737, 5.956], [-2.522, 1.457, 5.964], [-6.314, -0.74, 5.964], [-5.041, 1.466, 5.981], [-6.309, 2.197, 6.348], [-5.061, 4.341, 6.373], [-1.265, 2.204, 6.38], [-2.522, 4.392, 6.41], [-2.522, -0.01, 6.401], [-1.299, 6.491, 6.443], [-5.059, -0.018, 6.519], [-3.766, 2.209, 6.528], [-2.289, 4.584, 7.906], [-1.324, 5.788, 7.926], [-5.045, -0.02, 8.068], [-3.613, 2.24, 8.152], [-1.456, 1.107, 8.302], [-4.665, 4.897, 8.44], [-6.239, 1.819, 8.544], [-2.5, 3.32, 8.758], [-3.948, 0.784, 8.785], [-6.864, 4.066, 9.124], [-1.504, 2.924, 10.211], [-3.09, 0.138, 10.217], [-6.037, 3.683, 10.322], [-5.578, -0.458, 10.447], [-2.246, 5.359, 10.502], [-3.931, 2.47, 10.62], [-1.795, 1.234, 10.936], [-4.73, 4.871, 10.977], [-6.415, 1.935, 10.997], [-3.785, 4.34, 12.356], [-5.482, 1.389, 12.366], [-0.84, 0.683, 12.328], [-3.346, 0.186, 12.728], [-6.285, 3.824, 12.764], [-1.665, 3.086, 12.72], [-4.15, 2.589, 13.098], [-5.829, -0.319, 13.078], [-2.472, 5.49, 13.072], [-3.22, 2.056, 14.498], [-4.912, -0.849, 14.518], [-1.547, 4.954, 14.494], [-4.042, 4.464, 14.864], [-5.711, 1.549, 14.874], [-1.095, 0.816, 14.857], [-3.606, 0.309, 15.24], [-6.525, 3.976, 15.242], [-1.889, 3.223, 15.235]]}, "structure_relaxed_in_r2scan": {"lattice_angstrom": [[-1.259, 6.541, 0.0], [-6.294, -2.18, 0.0], [1.773, 2.587, 31.702]], "species": ["B", "B", "B", "Sc", "Sc", "Sc", "B", "B", "B", "B", "B", "B", "Sc", "Sc", "Sc", "B", "C", "B", "B", "C", "C", "C", "C", "C", "C", "C", "C", "C", "C", "C", "C", "C", "C", "C", "C", "C", "C", "C", "C", "C", "C", "C", "C", "C", "C", "C", "C", "C", "C", "C", "C", "C", "C", "C", "C", "C", "C", "C", "C", "C", "C", "C", "C", "C", "C", "C", "C", "C", "C", "C", "C", "C", "C", "C", "C", "C", "C", "C", "C", "C", "C", "C", "C", "C", "C", "C", "C", "C", "C", "C", "C", "C", "C", "C", "C", "C", "C", "C", "C", "C", "C", "C", "C", "C", "C", "C", "C", "C", "C", "C", "C", "C", "C", "C", "C", "C", "C", "C", "C", "C", "C", "C", "C", "C", "C", "C", "C", "C", "C", "C", "C", "C", "C", "C", "C", "C", "C", "C", "C", "C", "C", "C", "C", "C", "C", "C", "C", "C", "C", "C", "C", "C", "C", "C", "C", "C", "C", "C", "C", "C", "C", "C", "C", "C", "B", "C", "C", "Sc", "Sc", "Sc", "B", "B", "C", "B", "B", "B", "Sc", "Sc", "Sc", "B", "B", "B", "B", "B", "B", "Sc", "Sc", "Sc", "B", "B", "B", "B", "B", "B", "Sc", "Sc", "Sc", "B", "B", "B"], "cartesian_positions_angstrom": [[-0.944, 2.962, -15.121], [-5.578, 3.649, -15.113], [-2.594, -0.016, -15.09], [-5.057, -0.463, -14.762], [-3.431, 2.376, -14.723], [-1.777, 5.367, -14.535], [-4.27, 4.725, -14.411], [-5.933, 1.913, -14.399], [-1.185, 1.334, -14.355], [-3.468, 4.026, -13.045], [-5.013, 1.364, -13.024], [-6.428, -1.155, -12.977], [-2.926, 0.124, -12.578], [-1.113, 3.117, -12.423], [-5.801, 3.704, -12.422], [-3.787, 2.402, -12.333], [-5.293, -0.08, -12.336], [-2.535, 4.908, -12.06], [-1.76, 6.314, -12.034], [-5.07, -0.037, -10.659], [-3.756, 2.206, -10.638], [-6.314, 2.192, -10.516], [-2.481, 4.388, -10.506], [-1.27, 6.499, -10.5], [-5.012, 4.392, -10.488], [-1.275, 2.143, -10.466], [-2.488, -0.016, -10.448], [-3.778, 0.722, -10.128], [-6.304, 0.722, -10.096], [-5.032, 2.913, -10.09], [-5.039, -1.46, -10.066], [-2.516, 2.908, -10.056], [-3.768, 5.087, -10.002], [-1.258, 0.72, -9.992], [-1.247, 5.081, -9.958], [-3.79, 0.733, -8.514], [-5.036, -1.442, -8.487], [-2.526, 2.911, -8.485], [-5.034, 2.91, -8.486], [-6.288, 0.726, -8.483], [-3.77, 5.085, -8.455], [-1.256, 0.723, -8.449], [-1.252, 5.081, -8.443], [-5.036, 1.458, -7.991], [-2.524, 1.457, -7.98], [-3.778, -0.719, -7.983], [-6.292, -0.723, -7.969], [-1.258, 3.625, -7.968], [-6.291, 3.64, -7.971], [-3.779, 3.633, -7.967], [-2.514, 5.812, -7.941], [-5.033, 1.457, -6.428], [-2.523, 1.452, -6.428], [-6.292, -0.721, -6.421], [-3.778, -0.718, -6.43], [-3.781, 3.634, -6.42], [-1.256, 3.63, -6.422], [-6.287, 3.639, -6.424], [-2.515, 5.813, -6.411], [-6.291, 2.181, -5.914], [-5.035, 0.004, -5.913], [-1.261, 2.18, -5.913], [-6.29, -2.177, -5.911], [-3.775, 2.182, -5.913], [-2.518, 4.357, -5.907], [-5.035, 4.368, -5.91], [-2.518, 0.001, -5.91], [-1.259, 2.179, -4.369], [-6.295, 2.183, -4.368], [-3.777, 2.18, -4.369], [-7.55, 4.363, -4.369], [-5.034, 0.005, -4.369], [-5.036, 4.363, -4.366], [-2.518, 4.358, -4.367], [-2.517, 0.001, -4.368], [-5.035, -1.449, -3.854], [-6.294, 0.728, -3.856], [-3.776, 5.088, -3.854], [-3.775, 0.728, -3.854], [-5.034, 2.908, -3.855], [-1.261, 5.089, -3.855], [-1.258, 0.727, -3.854], [-2.517, 2.906, -3.855], [-5.036, -1.454, -2.313], [-6.294, 0.727, -2.313], [-3.777, 5.088, -2.313], [-3.777, 0.727, -2.313], [-5.036, 2.907, -2.313], [-1.259, 5.088, -2.313], [-1.259, 0.727, -2.313], [-2.518, 2.907, -2.313], [-3.777, -0.727, -1.799], [-5.036, 1.454, -1.799], [-2.518, 5.814, -1.799], [-2.518, 1.454, -1.799], [-3.777, 3.634, -1.799], [-6.294, 3.634, -1.799], [-6.294, -0.727, -1.799], [-1.259, 3.634, -1.799], [-3.777, -0.727, -0.257], [-5.036, 1.454, -0.257], [-2.518, 5.814, -0.257], [-2.518, 1.454, -0.257], [-3.777, 3.634, -0.257], [-6.294, 3.634, -0.257], [-6.294, -0.727, -0.257], [-1.259, 3.634, -0.257], [-2.518, 0.0, 0.257], [-3.777, 2.18, 0.257], [-6.294, -2.18, 0.257], [-1.259, 2.18, 0.257], [-2.518, 4.361, 0.257], [-5.036, 4.361, 0.257], [-5.036, 0.0, 0.257], [-6.294, 2.18, 0.257], [-2.518, 0.0, 1.799], [-3.777, 2.18, 1.799], [-6.294, -2.18, 1.799], [-1.259, 2.18, 1.799], [-2.518, 4.361, 1.799], [-5.036, 4.361, 1.799], [-5.036, 0.0, 1.799], [-6.294, 2.18, 1.799], [-1.259, 0.727, 2.313], [-2.518, 2.907, 2.313], [-5.036, -1.454, 2.313], [-6.294, 0.727, 2.313], [-1.259, 5.088, 2.313], [-3.777, 5.088, 2.313], [-3.777, 0.727, 2.313], [-5.036, 2.907, 2.313], [-1.259, 0.73, 3.86], [-2.518, 2.905, 3.856], [-5.034, -1.45, 3.856], [-6.29, 0.726, 3.869], [-1.262, 5.088, 3.839], [-3.781, 5.085, 3.857], [-3.774, 0.726, 3.87], [-5.032, 2.905, 3.865], [-1.264, 3.637, 4.349], [-2.525, 5.815, 4.341], [-6.3, 3.638, 4.341], [-3.781, -0.722, 4.369], [-2.518, 1.456, 4.374], [-5.025, 1.449, 4.393], [-3.771, 3.626, 4.375], [-6.288, -0.731, 4.381], [-2.535, 5.815, 5.861], [-1.254, 3.643, 5.892], [-6.294, 3.637, 5.884], [-3.782, 3.634, 5.947], [-3.775, -0.731, 5.953], [-2.51, 1.459, 5.965], [-6.298, -0.733, 5.966], [-5.035, 1.466, 5.991], [-6.311, 2.213, 6.348], [-5.061, 4.341, 6.358], [-1.24, 2.217, 6.395], [-2.518, 4.391, 6.404], [-2.512, -0.015, 6.403], [-1.288, 6.491, 6.419], [-5.044, -0.021, 6.517], [-3.756, 2.2, 6.521], [-2.234, 4.557, 7.918], [-1.239, 5.749, 7.904], [-5.008, -0.079, 8.08], [-3.552, 2.196, 8.144], [-1.424, 1.048, 8.247], [-4.561, 4.86, 8.38], [-6.194, 1.739, 8.482], [-2.436, 3.264, 8.74], [-3.879, 0.731, 8.764], [-6.746, 4.033, 9.078], [-1.436, 2.854, 10.197], [-3.016, 0.089, 10.21], [-5.951, 3.625, 10.291], [-5.496, -0.505, 10.401], [-2.155, 5.311, 10.436], [-3.86, 2.424, 10.587], [-1.727, 1.18, 10.926], [-4.634, 4.818, 10.934], [-6.333, 1.89, 10.957], [-3.695, 4.284, 12.336], [-5.393, 1.329, 12.345], [-0.757, 0.623, 12.3], [-3.255, 0.12, 12.686], [-6.195, 3.761, 12.712], [-1.569, 3.034, 12.676], [-4.056, 2.525, 13.066], [-5.73, -0.382, 13.044], [-2.374, 5.428, 13.041], [-3.117, 1.976, 14.464], [-4.811, -0.92, 14.474], [-1.434, 4.896, 14.461], [-3.933, 4.396, 14.839], [-5.601, 1.485, 14.856], [-0.982, 0.75, 14.834], [-3.485, 0.239, 15.189], [-6.407, 3.904, 15.192], [-1.776, 3.145, 15.199]]}}], "notes_on_the_results": {"notes": ["the search could add or remove atoms at the chemical potentials given, as if from a reservoir, and the interface energy includes what that gained; had the two crystals been their only source, with pure elements left over, the same cells would give 3.75 J/m², or less if those elements reacted in turn"]}, "run_times": ["structure search with the learned potential PET-MAD, 5 runs (190 to 273 atoms): 937 to 1,962 s each on 16 vCPUs (AMD EPYC).", "r²SCAN relaxation in our DFT code, 2 runs (192 to 200 atoms): 224 to 286 s each on 16 vCPUs (AMD EPYC).", "r²SCAN single point in our DFT code (192 atoms): 776 s on 16 vCPUs (Intel Xeon).", "r²SCAN single point in our DFT code (200 atoms): 96 s on 16 vCPUs (Intel Xeon)."]}